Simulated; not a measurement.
{"formula": "FeCoPt2", "space_group": "I4/mmm", "property": "optical response and colour of a metal", "method": {"name": "r²SCAN", "program": "dft", "known_error": "In our tests on 21 metals, its reflectance near 633 nm missed the measured one by 4 percentage points in the median, but by 19 to 28 in copper, TiN and AuAl₂, and in an earlier test by 38 in VN."}, "notes": ["The spectrum is that of independent particles, without local fields or spin–orbit coupling. The free electrons' damping isn't calculated, but taken as 0.1 eV. The transitions between bands are smeared by 0.1 eV, and their lifetimes, which would smooth peaks and dips, are left out.", "A reflectance is a flat surface's at normal incidence, and the colour is that of its mirror reflection in daylight. They and ε are means over polarisations. The film is free-standing and has that mean ε, and the sunlight is AM1.5G. The sphere is far smaller than the wavelength, and a value for a range is a mean over photon energy.", "These are the figures of the magnetic order that is given, and can change much with that order. The plasma energy and colour can be far off if the moments are false.", "The lowest plasmon is taken as the first energy at which ε₁ rises through zero with an ε₂ under 2, or under 5 if that zero is sharp.", "The remaining notes are on the crystal's structure and ground state.", "r²SCAN can give a metal moments that are too large, or that the real one lacks, and can choose the wrong order."], "values": {"unscreened_plasma_energy_of_free_electrons_eV": 6.41, "polarisation_of_plasmon_and_onset": "none, as they are those of the mean ε", "lowest_plasmon_eV": null, "interband_onset_eV": null, "reflectance_percent": {"450 nm": 64, "550 nm": 63, "633 nm": 60, "650 nm": 60}, "permittivity_at_633_nm": {"ε1": 0.83, "ε2": 32}, "interband_ε2": {"0.5 eV": 8.9, "0.75 eV": 14, "1 eV": 19, "1.25 eV": 30, "1.5 eV": 33, "2 eV": 32, "3 eV": 16, "5 eV": 6.9}, "colour_CIELAB": {"L*": 83, "a*": -2, "b*": -1, "C*": 2}, "sunlight_absorbed_by_an_opaque_piece_percent": 36, "daylight_through_a_10_nm_film_percent": 13, "width_of_hyperbolic_range_eV": 0.0, "absorption_of_a_small_sphere_in_water_um2_per_um3": {"400 to 700 nm": 11, "700 to 1350 nm": 4.5}, "mean_interband_ε2_from_800_to_2500_nm": 21}, "structure": {"cell": {"a": 3.83, "c": 7.447}, "sites": [["Fe", "2a", 0, 0, 0], ["Co", "2b", 0, 0, 0.5], ["Pt", "4d", 0, 0.5, 0.25]], "relaxed_in": "r²SCAN", "starting_structure": "a calculated one from the Alexandria database"}, "ground_state": {"method": "r²SCAN", "program": "dft", "energy_above_hull_meV_per_atom": 0, "magnetic_order": "ferromagnetic"}, "notes_on_the_results": {"notes": ["The mean ε₁ first rises through zero at 1.05 eV, but with an ε₂ of 24 that is too damped to count as a plasmon. The mean ε has no plasmon up to 24 eV.", "Up to 8 eV, the mean ε₂ of the transitions between bands has a local peak of 33 at 1.4 eV. It is already over 1 at 0.3 eV, the lowest energy that is looked at, so no onset is given.", "At 633 nm, by axis, ε is −0.12 + 37i across c and 2.7 + 23i along c. Depending on the polarisation, it reflects 63% across c and 54% along c, a contrast of 9 points.", "The absorption of a small sphere of it in water has no strong, clear peak between 0.5 and 5 eV, but rises to 76 μm² per μm³ by 5 eV. The sphere's plasmon needs ε₁ near −3.5 and a small ε₂.", "From 0.98 eV to 1.68 eV, ε₁ is negative for one polarisation and positive for another, and that is the widest of several such stretches. But to count as hyperbolic it has to be larger in size than ε₂ in both, and no such range is 0.05 eV wide. Within that stretch it comes nearest at 1.10 eV, where ε is 10 + 24i across c and −12 + 27i along c."]}, "run_times": {"this_property": ["r²SCAN single point with independent-particle optics (4 atoms, 3,888 k-points, 972-point k-mesh for the optics, 77 bands, k·p interpolation between the k-points, spin-polarised): 2.3 min on 4 vCPUs (AMD EPYC)."]}}